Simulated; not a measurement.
{"formula": "CaAg2Al3", "space_group": "P6/mmm", "property": "electric field gradients and quadrupole couplings", "method": {"name": "r²SCAN", "program": "dft", "known_error": "In our tests on 74 crystals, 83 quadrupole couplings of various elements lay typically 10% from the measured ones, and within 25% four times in five, though small ones can be far off."}, "notes": ["The gradients are for atoms at rest. Vzz is the tensor's principal value of largest size. A coupling is the size of eQVzz/h, for the isotope's tabulated quadrupole moment Q (Stone, IAEA, INDC(NDS)-0833, 2021)."], "caution": "Some of these results are doubtful; see the notes after them.", "values": {"sites": {"Ca": {"Vzz_1e21_V_per_m2": 1.47, "asymmetry": 0.0, "isotope": "43Ca", "quadrupole_coupling_size_MHz": 1.45, "highest_NQR_line_MHz": 0.31}, "Ag": {"Vzz_1e21_V_per_m2": -4.1, "asymmetry": 0.0}, "Al": {"Vzz_1e21_V_per_m2": -0.65, "asymmetry": 0.1, "Vzz_axis": "along c", "isotope": "27Al", "quadrupole_coupling_size_MHz": 2.31, "highest_NQR_line_MHz": 0.693}}}, "structure": {"cell": {"a": 5.505, "c": 4.387}, "sites": [["Ca", "1a", 0, 0, 0], ["Ag", "2c", "1/3", "2/3", 0], ["Al", "3g", 0.5, 0, 0.5]], "relaxed_in": "r²SCAN", "starting_structure": "a calculated one from the Alexandria database"}, "ground_state": {"method": "r²SCAN", "program": "dft", "energy_above_hull_meV_per_atom": 0, "magnetic_order": "none"}, "notes_on_the_results": {"notes": ["At Al, a coarser mesh of k-points changes the gradient by 5%.", "By Löwdin's projections, Al's p orbital along the axis of Vzz holds 0.99 electrons, and the two across it 0.80 each on average. These counts move charge from anions to cations, so they compare only between sites with like neighbours, and to about 0.03 electron. In our tests an imbalance of under 0.2 electron followed the gradient poorly.", "At Ca and Ag, a coarser mesh of k-points may change the gradient by up to a quarter, or by 0.04 × 10²¹ V/m² where it is small."]}, "run_times": {"this_property": ["r²SCAN single point with electric field gradients (6 atoms, 4,275 k-points): 6 s on 16 vCPUs (AMD EPYC).", "r²SCAN single point with electric field gradients (6 atoms, 2,160 k-points): 12 s on 4 vCPUs (AMD EPYC).", "r²SCAN single point (6 atoms, 891 k-points): 8 s on 4 vCPUs (AMD EPYC).", "Together these used 2.9 vCPU-minutes."]}}